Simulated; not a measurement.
{"formula": "Sc4Pt2Al", "space_group": "R-3m", "property": "optical response and colour of a metal", "method": {"name": "r²SCAN", "program": "dft", "known_error": "In our tests on 21 metals, its reflectance near 633 nm missed the measured one by 4 percentage points in the median, but by 19 to 28 in copper, TiN and AuAl₂, and in an earlier test by 38 in VN."}, "notes": ["The spectrum is that of independent particles, without local fields or spin–orbit coupling. The free electrons' damping isn't calculated, but taken as 0.1 eV. The transitions between bands are smeared by 0.1 eV, and their lifetimes, which would smooth peaks and dips, are left out.", "A reflectance is a flat surface's at normal incidence, and the colour is that of its mirror reflection in daylight. They and ε are means over polarisations. The film is free-standing and has that mean ε, and the sunlight is AM1.5G. The sphere is far smaller than the wavelength, and a value for a range is a mean over photon energy. The dip is the lowest clear local minimum from 390 to 750 nm, and its place is only rough.", "The lowest plasmon is taken as the first energy at which ε₁ rises through zero with an ε₂ under 2, or under 5 if that zero is sharp. The strongest peak of energy loss can lie far higher. Over 8 eV ε₁ often grazes zero, so the plasmon can be many eV wide, and another zero could have counted. Its energy hasn't been tested against measurement."], "values": {"unscreened_plasma_energy_of_free_electrons_eV": 2.45, "least_unscreened_plasma_energy_over_polarisations_eV": 2.25, "polarisation_of_plasmon_and_onset": "across c", "lowest_plasmon_eV": 13.26, "interband_onset_eV": null, "reflectance_percent": {"450 nm": 37, "550 nm": 42, "633 nm": 47, "650 nm": 47}, "permittivity_at_633_nm": {"ε1": 0.95, "ε2": 14}, "dip_in_reflectance": {"wavelength_nm": 510, "reflectance_percent": 35}, "interband_ε2": {"0.5 eV": 53, "0.75 eV": 37, "1 eV": 27, "1.25 eV": 23, "1.5 eV": 19, "2 eV": 14, "3 eV": 12, "5 eV": 9.3}, "colour_CIELAB": {"L*": 71, "a*": 6, "b*": 6, "C*": 8}, "sunlight_absorbed_by_an_opaque_piece_percent": 51, "daylight_through_a_10_nm_film_percent": 38, "width_of_hyperbolic_range_eV": 0.0, "absorption_of_a_small_sphere_in_water_um2_per_um3": {"400 to 700 nm": 18, "700 to 1350 nm": 6.8}, "mean_interband_ε2_from_800_to_2500_nm": 31}, "structure": {"cell": {"a": 4.63, "c": 22.456}, "sites": [["Sc", "6c", 0, 0, 0.1296], ["Sc", "6c", 0, 0, 0.3828], ["Pt", "6c", 0, 0, 0.2531], ["Al", "3a", 0, 0, 0]], "relaxed_in": "r²SCAN", "starting_structure": "a calculated one from the Alexandria database"}, "ground_state": {"method": "r²SCAN", "program": "dft", "energy_above_hull_meV_per_atom": 63, "magnetic_order": "none"}, "notes_on_the_results": {"notes": ["The free electrons' plasma energy is 2.45 eV (2.5 across c and 2.2 along c). The plasmon is given for light polarised across c, where the crystal conducts best. That polarisation's ε₁ first rises through zero at 0.35 eV, but with an ε₂ of 59 that is too damped to count as a plasmon. The lowest zero that is sharp, or has little loss, is the plasmon at 13.26 eV.", "Up to 8 eV, the mean ε₂ of the transitions between bands has local peaks of 12 at 3.0 eV and 12 at 4.6 eV. For light polarised across c, the ε₂ of the transitions between bands is already over 1 at 0.3 eV, the lowest energy that is looked at, so no onset is given. A clear window, in which it stays under 1 just above the plasmon, is looked for only where the plasmon lies under 5 eV.", "Between 0.5 and 5 eV, a small sphere of it in water absorbs with its most prominent peak at 2.32 eV, where its cross-section for each volume is 21 μm² per μm³ and ε is 1.7 + 8.5i for the polarisation that absorbs most. By 5 eV that cross-section has risen further, to 50. The sphere's plasmon needs ε₁ near −3.5 and a small ε₂.", "From 1.52 eV to 1.85 eV, ε₁ is negative for one polarisation and positive for another, and that is the widest of several such stretches. But to count as hyperbolic it has to be larger in size than ε₂ in both, and no such range is 0.05 eV wide. Within that stretch it comes nearest at 1.68 eV, where ε is −1.9 + 17i across c and 3.2 + 15i along c."]}, "run_times": {"this_property": ["r²SCAN single point with independent-particle optics (7 atoms, 500 k-points, 113 bands, k·p interpolation between the k-points): 62 s on 4 vCPUs (AMD EPYC)."]}}